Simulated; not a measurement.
{"series": "Wet etching by water, with 3 further water molecules: In(OH)₂(H₂O) bound to an element of group V", "what_changes": "the group that leaves", "about": "These values are gathered from the members' own records, and the series may have further members that aren't given here. A pair of members is compared in the methods that have both. The methods disagree on it if two put it in opposite orders, each by more than any stated margin, and it's otherwise too close to tell if one is within that margin. Signs are counted likewise. A percentage is null where the mean size is within the margin. Agreement between methods doesn't show that they're right.", "quantities": [{"quantity": "the free-energy barrier at 25 °C, in kJ/mol, as the largest rise from the separate reactants, their complex or an intermediate", "methods_and_checks": ["Each cluster is a free molecule, whose name gives the bond that breaks after a dash, or as atoms 1 and 2 of its SMILES, and one step's rate isn't a film's etch rate. The functionals' values are def2-TZVPD single points by PySCF 2.15.1, in SMD water unless another continuum is named, on B3LYP-D4's structures, which a learned potential proposed, and with B3LYP-D4's vibrations. Any CCSD(T) is Psi4 1.11's DLPNO, with MP2's correction to the basis limit and ωB97M-V's solvation. The separate reactants are the cluster alone, and the etchant with its waters, each at 1 mol/L but for water, which is pure. Every method's barrier is along the path whose top is the lowest found by ωB97M-V, though it may start from a minimum beside that path, and every method's highest free energy is on that same path, which needn't be the lowest by the other methods. These calculations missed their check against measurements. ωB97M-V's barriers are 13 kJ/mol (17%) off on average for molecules in water, and order 49 of 53 clearly different pairs rightly, but its differences are about as far off as the measured ones are large. Against films' etch rates it's 27 kJ/mol (30%) off for Si, Ge and their compounds, and 44 (54%) too low for metals' oxides. It orders only 24 of 35 clear pairs of films rightly, and wrongly makes nitride faster than silica in dilute HF, and Ge slower than Si in H₂O₂.", "A metal starts with at most four neighbours here, fewer than it has in many solids, and so may react far more easily than its film. Its levels include its uptake of water, which is taken to be fast, so they aren't like for like with a nonmetal's. It can take up only the case's own few waters, which it shares with any second metal, so it may still have too few."], "members": [{"member": "In(OH)₂(H₂O)–NH₂", "note": "Hydrolysis. The cluster's form has NH₃(In) and OH(In) in place of the named form's NH₂(In) and OH₂(In), since none was found that is clearly lower by ωB97M-V.", "ωB97M-V": 41.7, "PBE0-D3(BJ)": 37.5, "r²SCAN-D4": 41.0, "LC-ωPBE-D3(BJ)": 42.7, "ωB97M-V in C-PCM": 43.2}, {"member": "In(OH)₂(H₂O)–PH₂", "note": "Hydrolysis.", "ωB97M-V": 96.8, "PBE0-D3(BJ)": 78.0, "r²SCAN-D4": 80.9, "LC-ωPBE-D3(BJ)": 78.1, "CCSD(T)": 94.2, "ωB97M-V in C-PCM": 104.6}, {"member": "In(OH)₂(H₂O)–AsH₂", "note": "Hydrolysis.", "ωB97M-V": 105.3, "PBE0-D3(BJ)": 89.4, "r²SCAN-D4": 93.2, "LC-ωPBE-D3(BJ)": 85.7, "CCSD(T)": 108.1, "ωB97M-V in C-PCM": 126.1}, {"member": "In(OH)₂(H₂O)–SbH₂", "note": "Hydrolysis. Its record lists a doubt.", "ωB97M-V": 117.8, "PBE0-D3(BJ)": 133.8, "r²SCAN-D4": 115.2, "LC-ωPBE-D3(BJ)": 117.6, "ωB97M-V in C-PCM": 119.8}], "agreement": {"margin": 4.0, "all methods": {"on_each_member's_sign": {"agree": 4, "disagree": 0}, "on_each_pair's_order": {"agree": 5, "disagree": 1}}, "PBE0-D3(BJ) against ωB97M-V": {"on_each_member's_sign": {"agree": 4, "disagree": 0}, "on_each_pair's_order": {"agree": 6, "disagree": 0}, "mean_difference": -5.72, "mean_absolute_difference_as_percent_of_the_mean_size": 15.2, "mean_absolute_difference_in_changes_between_members_as_percent_of_their_mean_size": 49.0}, "r²SCAN-D4 against ωB97M-V": {"on_each_member's_sign": {"agree": 4, "disagree": 0}, "on_each_pair's_order": {"agree": 6, "disagree": 0}, "mean_difference": -7.82, "mean_absolute_difference_as_percent_of_the_mean_size": 8.7, "mean_absolute_difference_in_changes_between_members_as_percent_of_their_mean_size": 23.3}, "LC-ωPBE-D3(BJ) against ωB97M-V": {"on_each_member's_sign": {"agree": 4, "disagree": 0}, "on_each_pair's_order": {"agree": 6, "disagree": 0}, "mean_difference": -9.38, "mean_absolute_difference_as_percent_of_the_mean_size": 10.9, "mean_absolute_difference_in_changes_between_members_as_percent_of_their_mean_size": 33.9}, "ωB97M-V in C-PCM against ωB97M-V": {"on_each_member's_sign": {"agree": 4, "disagree": 0}, "on_each_pair's_order": {"agree": 5, "disagree": 1}, "mean_difference": 8.02, "mean_absolute_difference_as_percent_of_the_mean_size": 8.9, "mean_absolute_difference_in_changes_between_members_as_percent_of_their_mean_size": 26.9}, "CCSD(T) against ωB97M-V": {"on_each_member's_sign": {"agree": 2, "disagree": 0}, "on_each_pair's_order": {"agree": 1, "disagree": 0}, "mean_difference": 0.1, "mean_absolute_difference_as_percent_of_the_mean_size": 2.7, "mean_absolute_difference_in_changes_between_members_as_percent_of_their_mean_size": 63.5}}}, {"quantity": "the path's highest free energy above the separate reactants at 25 °C, in kJ/mol", "methods_and_checks": ["Each cluster is a free molecule, whose name gives the bond that breaks after a dash, or as atoms 1 and 2 of its SMILES, and one step's rate isn't a film's etch rate. The functionals' values are def2-TZVPD single points by PySCF 2.15.1, in SMD water unless another continuum is named, on B3LYP-D4's structures, which a learned potential proposed, and with B3LYP-D4's vibrations. Any CCSD(T) is Psi4 1.11's DLPNO, with MP2's correction to the basis limit and ωB97M-V's solvation. The separate reactants are the cluster alone, and the etchant with its waters, each at 1 mol/L but for water, which is pure. Every method's barrier is along the path whose top is the lowest found by ωB97M-V, though it may start from a minimum beside that path, and every method's highest free energy is on that same path, which needn't be the lowest by the other methods. These calculations missed their check against measurements. ωB97M-V's barriers are 13 kJ/mol (17%) off on average for molecules in water, and order 49 of 53 clearly different pairs rightly, but its differences are about as far off as the measured ones are large. Against films' etch rates it's 27 kJ/mol (30%) off for Si, Ge and their compounds, and 44 (54%) too low for metals' oxides. It orders only 24 of 35 clear pairs of films rightly, and wrongly makes nitride faster than silica in dilute HF, and Ge slower than Si in H₂O₂.", "A metal starts with at most four neighbours here, fewer than it has in many solids, and so may react far more easily than its film. Its levels include its uptake of water, which is taken to be fast, so they aren't like for like with a nonmetal's. It can take up only the case's own few waters, which it shares with any second metal, so it may still have too few."], "members": [{"member": "In(OH)₂(H₂O)–NH₂", "ωB97M-V": 38.6, "PBE0-D3(BJ)": 35.4, "r²SCAN-D4": 27.9, "LC-ωPBE-D3(BJ)": 42.7, "ωB97M-V in C-PCM": 28.4}, {"member": "In(OH)₂(H₂O)–PH₂", "ωB97M-V": 88.5, "PBE0-D3(BJ)": 67.5, "r²SCAN-D4": 62.0, "LC-ωPBE-D3(BJ)": 71.3, "CCSD(T)": 93.3, "ωB97M-V in C-PCM": 81.1}, {"member": "In(OH)₂(H₂O)–AsH₂", "ωB97M-V": 97.8, "PBE0-D3(BJ)": 79.6, "r²SCAN-D4": 75.3, "LC-ωPBE-D3(BJ)": 79.5, "CCSD(T)": 107.7, "ωB97M-V in C-PCM": 102.6}, {"member": "In(OH)₂(H₂O)–SbH₂", "ωB97M-V": 114.1, "PBE0-D3(BJ)": 120.5, "r²SCAN-D4": 99.2, "LC-ωPBE-D3(BJ)": 113.1, "ωB97M-V in C-PCM": 105.3}], "agreement": {"margin": 4.0, "all methods": {"on_each_member's_sign": {"agree": 4, "disagree": 0}, "on_each_pair's_order": {"agree": 5, "disagree": 0, "too_close_to_tell": 1}}, "PBE0-D3(BJ) against ωB97M-V": {"on_each_member's_sign": {"agree": 4, "disagree": 0}, "on_each_pair's_order": {"agree": 6, "disagree": 0}, "mean_difference": -9.0, "mean_absolute_difference_as_percent_of_the_mean_size": 14.4, "mean_absolute_difference_in_changes_between_members_as_percent_of_their_mean_size": 41.2}, "r²SCAN-D4 against ωB97M-V": {"on_each_member's_sign": {"agree": 4, "disagree": 0}, "on_each_pair's_order": {"agree": 6, "disagree": 0}, "mean_difference": -18.6, "mean_absolute_difference_as_percent_of_the_mean_size": 22.0, "mean_absolute_difference_in_changes_between_members_as_percent_of_their_mean_size": 23.3}, "LC-ωPBE-D3(BJ) against ωB97M-V": {"on_each_member's_sign": {"agree": 4, "disagree": 0}, "on_each_pair's_order": {"agree": 6, "disagree": 0}, "mean_difference": -8.1, "mean_absolute_difference_as_percent_of_the_mean_size": 12.0, "mean_absolute_difference_in_changes_between_members_as_percent_of_their_mean_size": 35.4}, "ωB97M-V in C-PCM against ωB97M-V": {"on_each_member's_sign": {"agree": 4, "disagree": 0}, "on_each_pair's_order": {"agree": 5, "disagree": 0, "too_close_to_tell": 1}, "mean_difference": -5.4, "mean_absolute_difference_as_percent_of_the_mean_size": 9.2, "mean_absolute_difference_in_changes_between_members_as_percent_of_their_mean_size": 19.7}, "CCSD(T) against ωB97M-V": {"on_each_member's_sign": {"agree": 2, "disagree": 0}, "on_each_pair's_order": {"agree": 1, "disagree": 0}, "mean_difference": 7.35, "mean_absolute_difference_as_percent_of_the_mean_size": 7.9, "mean_absolute_difference_in_changes_between_members_as_percent_of_their_mean_size": 54.8}}}, {"quantity": "the free energy of the whole reaction with the neutral reagent, between separate molecules with no explicit water at 25 °C, in kJ/mol", "methods_and_checks": ["Each cluster is a free molecule, whose name gives the bond that breaks after a dash, or as atoms 1 and 2 of its SMILES, and one step's rate isn't a film's etch rate. The functionals' values are def2-TZVPD single points by PySCF 2.15.1, in SMD water unless another continuum is named, on B3LYP-D4's structures, which a learned potential proposed, and with B3LYP-D4's vibrations. Any CCSD(T) is Psi4 1.11's DLPNO, with MP2's correction to the basis limit and ωB97M-V's solvation. The separate reactants are the cluster alone, and the etchant with its waters, each at 1 mol/L but for water, which is pure.", "Against eight measured equilibria, ωB97M-V's net reactions are 28 kJ/mol (109%) too favourable for the four in which HF replaces a borate's OH, and 6 (47%) off on average for the rest."], "members": [{"member": "In(OH)₂(H₂O)–NH₂", "note": "The form of [NH2][In]([OH])([OH])<-[OH2] that is used has NH₃(In) and OH(In) in place of the named form's NH₂(In) and OH₂(In), since none was found that is clearly lower by ωB97M-V.", "ωB97M-V": 33.6, "PBE0-D3(BJ)": 36.9, "r²SCAN-D4": 33.9, "LC-ωPBE-D3(BJ)": 38.6, "CCSD(T)": 34.4, "ωB97M-V in C-PCM": 35.2}, {"member": "In(OH)₂(H₂O)–PH₂", "ωB97M-V": 22.1, "PBE0-D3(BJ)": 33.1, "r²SCAN-D4": 24.9, "LC-ωPBE-D3(BJ)": 20.2, "CCSD(T)": 21.9, "ωB97M-V in C-PCM": 24.3}, {"member": "In(OH)₂(H₂O)–AsH₂", "ωB97M-V": 39.3, "PBE0-D3(BJ)": 50.1, "r²SCAN-D4": 41.3, "LC-ωPBE-D3(BJ)": 35.0, "CCSD(T)": 39.5, "ωB97M-V in C-PCM": 41.1}, {"member": "In(OH)₂(H₂O)–SbH₂", "ωB97M-V": 53.5, "PBE0-D3(BJ)": 65.9, "r²SCAN-D4": 56.3, "LC-ωPBE-D3(BJ)": 48.9, "CCSD(T)": 53.3, "ωB97M-V in C-PCM": 54.7}], "agreement": {"margin": 4.0, "all methods": {"on_each_member's_sign": {"agree": 4, "disagree": 0}, "on_each_pair's_order": {"agree": 4, "disagree": 0, "too_close_to_tell": 2}}, "PBE0-D3(BJ) against ωB97M-V": {"on_each_member's_sign": {"agree": 4, "disagree": 0}, "on_each_pair's_order": {"agree": 5, "disagree": 0, "too_close_to_tell": 1}, "mean_difference": 9.38, "mean_absolute_difference_as_percent_of_the_mean_size": 25.3, "mean_absolute_difference_in_changes_between_members_as_percent_of_their_mean_size": 27.5}, "r²SCAN-D4 against ωB97M-V": {"on_each_member's_sign": {"agree": 4, "disagree": 0}, "on_each_pair's_order": {"agree": 6, "disagree": 0}, "mean_difference": 1.97, "mean_absolute_difference_as_percent_of_the_mean_size": 5.3, "mean_absolute_difference_in_changes_between_members_as_percent_of_their_mean_size": 8.3}, "LC-ωPBE-D3(BJ) against ωB97M-V": {"on_each_member's_sign": {"agree": 4, "disagree": 0}, "on_each_pair's_order": {"agree": 5, "disagree": 0, "too_close_to_tell": 1}, "mean_difference": -1.45, "mean_absolute_difference_as_percent_of_the_mean_size": 10.6, "mean_absolute_difference_in_changes_between_members_as_percent_of_their_mean_size": 31.2}, "CCSD(T) against ωB97M-V": {"on_each_member's_sign": {"agree": 4, "disagree": 0}, "on_each_pair's_order": {"agree": 6, "disagree": 0}, "mean_difference": 0.15, "mean_absolute_difference_as_percent_of_the_mean_size": 0.9, "mean_absolute_difference_in_changes_between_members_as_percent_of_their_mean_size": 3.4}, "ωB97M-V in C-PCM against ωB97M-V": {"on_each_member's_sign": {"agree": 4, "disagree": 0}, "on_each_pair's_order": {"agree": 6, "disagree": 0}, "mean_difference": 1.7, "mean_absolute_difference_as_percent_of_the_mean_size": 4.6, "mean_absolute_difference_in_changes_between_members_as_percent_of_their_mean_size": 3.2}}}]}